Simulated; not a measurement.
{"formula": "Ba9Sb3N2", "space_group": "P-3m1", "property": "orbital make-up of the electronic states", "method": {"name": "r²SCAN+rVV10, with Löwdin's projections of the states", "program": "our DFT code", "known_error": "In our tests on 61 crystals, our DFT code and VASP agreed within 0.05 eV on a centre and 1 point on a share nine times in ten, but another choice of orbitals often changes a share by 10 to 60% of itself, and typically moves a centre by 0.1 eV, or by 0.3 for an early metal's d and 0.7 for a metal's p."}, "notes": ["Our DFT code projects the states on free atoms' orbitals, made orthogonal by Löwdin's method, and our own script averages over energy, so counts and shares are approximate.", "A shell's centre is the mean energy of the middle 80% of its filled states, over all its element's atoms, and its marks are the means around their 10% and 90% points. Its count includes its share of the bonds, so a formally empty shell has one too.", "What a shell has below the lowest energy that is counted, as in the 2s bands of N, O and F, is left out, so its count can be short.", "Energies are from the Fermi level, and states are counted down to −12 eV, or −17 for Ba 5p and Sb 5s. A shell may have gaps between its marks, so its centre is a mean and needn't be a level. Weight in a distant band can pull a mark far out, and the centre too.", "Densities of states are of both spins, and are converged to about 5%, except beside narrow peaks and in dips. Those at the Fermi level are averaged over about 0.1 eV, so beside a steep edge they take in its tail.", "The rest of the states lies in shells that aren't named, such as most elements' outer s, or in no orbital, as between the atoms. Most metals' empty p shells aren't projected on, so their neighbours' counts and shares take in part of that weight.", "The empty d shell of Ba is projected on for the shares, and not for the counts.", "The d shell of Ba is wide enough to take in part of the neighbours' states, so its weight at the Fermi level can be too high.", "These states are calculated without spin–orbit coupling, which would split Ba 5p and Sb 5p.", "The remaining notes are on the crystal's structure and ground state.", "r²SCAN+rVV10 can give a metal moments that are too large, or that the real one lacks, and can choose the wrong order."], "values": {"filled_shells": {"Ba 5p": {"electrons_per_atom": 6.0, "centre_eV": -14.65, "lower_mark_eV": -15.4, "upper_mark_eV": -13.9}, "Sb 5s": {"electrons_per_atom": 1.8, "centre_eV": -9.29, "lower_mark_eV": -9.4, "upper_mark_eV": -9.2}, "Sb 5p": {"electrons_per_atom": 4.8, "centre_eV": -2.53, "lower_mark_eV": -3.1, "upper_mark_eV": -2.1}, "N 2p": {"electrons_per_atom": 4.7, "centre_eV": -2.67, "lower_mark_eV": -3.3, "upper_mark_eV": -2.2}}, "states_at_the_fermi_level_per_eV_per_atom": 0.48, "mean_states_per_eV_per_atom_in_ranges_from_the_fermi_level": {"−1.5 to 0 eV": 0.14, "−0.3 to 0 eV": 0.35, "0 to 0.3 eV": 0.69, "0 to 1.5 eV": 1.07}, "shares_at_the_fermi_level_percent": {"Ba 5d": 90, "Sb 5p": 3, "the rest": 6}, "states_at_the_fermi_level_per_eV_per_atom_of_its_element": {"Ba 5d": 0.68, "Sb 5s": 0.007, "Sb 5p": 0.073, "N 2p": 0.014}}, "structure": {"cell": {"a": 7.699, "c": 9.483}, "sites": [["Ba", "3e", 0.5, 0, 0], ["Ba", "6i", 0.1711, 0.8289, 0.3254], ["Sb", "1a", 0, 0, 0], ["Sb", "2d", "1/3", "2/3", 0.6672], ["N", "2d", "1/3", "2/3", 0.1819]], "relaxed_in": "r²SCAN+rVV10", "starting_structure": "a calculated one from the Alexandria database"}, "ground_state": {"method": "r²SCAN+rVV10", "program": "our DFT code", "energy_above_hull_meV_per_atom": 61, "magnetic_order": "ferromagnetic"}, "notes_on_the_results": {"notes": ["Within 1.5 eV of the Fermi level the density of states, per eV and atom and averaged over about 0.1 eV, is highest (1.44) at the upper end of that range. Unaveraged, it is under 0.002, as in a gap or a very light band, from about −1.63 to −1.13 eV."]}, "run_times": {"this_property": ["Our DFT code, r²SCAN+rVV10 single point with density of states, 4 runs (14 atoms, 700-point k-mesh for the density of states, spin-polarised): from 67 s (144 k-points) to 3.4 min (384 k-points) on 16 vCPUs, summing to 7.3 min.", "Of these, the runs added for the analysis of the shells (methods run: r²SCAN+rVV10) used 75 vCPU-minutes.", "Of these, the runs added for the analysis of the Fermi level (methods run: r²SCAN+rVV10) used 43 vCPU-minutes.", "A calculation may also rest on runs that weren't added for it."]}}